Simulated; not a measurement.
{"formula": "PaSeBr2", "space_group": "P2_1/m", "property": "orbital make-up of the electronic states", "method": {"name": "r²SCAN+rVV10, with Löwdin's projections of the states", "program": "our DFT code", "known_error": "In our tests on 61 crystals, our DFT code and VASP agreed within 0.05 eV on a centre and 1 point on a share nine times in ten, but another choice of orbitals often changes a share by 10 to 60% of itself, and typically moves a centre by 0.1 eV, or by 0.3 for an early metal's d and 0.7 for a metal's p."}, "notes": ["Our DFT code projects the states on free atoms' orbitals, made orthogonal by Löwdin's method, and our own script averages over energy, so counts and shares are approximate.", "A shell's centre is the mean energy of the middle 80% of its filled states, over all its element's atoms, and its marks are the means around their 10% and 90% points. Its count includes its share of the bonds, so a formally empty shell has one too.", "Energies are from the valence-band top, and states are counted down to −12 eV, or −17 for Pa 6d, Se 4p and Br 4p. A shell may have gaps between its marks, so its centre is a mean and needn't be a level. Weight in a distant band can pull a mark far out, and the centre too.", "In reality the 5f states of Pa are much changed by spin–orbit coupling and by correlation, which are left out, so their figures are only a rough guide.", "The shares of the highest filled and the lowest empty state are means over any states that are degenerate with them. Those within 0.3 eV can differ, since a flatter band nearby can outweigh that state.", "The rest of the states lies in shells that aren't named, such as most elements' outer s, or in no orbital, as between the atoms. Most metals' empty p shells aren't projected on, so their neighbours' counts and shares take in part of that weight.", "The d shell of Pa is wide enough to take in part of the neighbours' states, so its weight in the filled states can be too high.", "These states are calculated without spin–orbit coupling, which would split Br 4p and Se 4p.", "The remaining notes are on the crystal's structure and ground state.", "Few compounds of Pa have been made, so a missing competing phase is likelier than usual.", "A partly filled 5f shell has several states in r²SCAN, and a calculation can end in one that is up to 0.1 eV per atom above the lowest, with another gap and another ranking of the magnetic orders.", "r²SCAN puts the filled 5f levels of protactinium too high and the empty ones too low, so the real gap may be much wider than r²SCAN's, as it was by 1.5 to 2 eV in our tests of three dioxides.", "With spin–orbit coupling a gap in r²SCAN+rVV10 is usually too narrow, so it needn't be nearer the real one than the gap without.", "r²SCAN+rVV10 can choose the wrong magnetic order, or give one to a crystal that really has none."], "caution": "The crystal's structure or ground state is in some doubt; see the notes after the results.", "values": {"filled_shells": {"Pa 6d": {"electrons_per_atom": 2.3, "centre_eV": null, "lower_mark_eV": null, "upper_mark_eV": -2.6}, "Pa 5f": {"electrons_per_atom": 1.8, "centre_eV": -1.09, "lower_mark_eV": -3.2, "upper_mark_eV": 0.0}, "Se 4p": {"electrons_per_atom": 4.3, "centre_eV": -2.87, "lower_mark_eV": -4.3, "upper_mark_eV": -2.0}, "Br 4p": {"electrons_per_atom": 5.2, "centre_eV": -3.51, "lower_mark_eV": -4.8, "upper_mark_eV": -2.3}}, "shares_within_0.3_eV_of_the_valence_band_top_percent": {"Pa 5f": 99, "Se 4p": 1}, "shares_within_0.3_eV_of_the_conduction_band_bottom_percent": {"Pa 5f": 85, "Pa 6d": 9, "Br 4p": 2, "Se 4p": 1, "the rest": 2}, "shares_of_the_highest_filled_state_percent": {"Pa 5f": 99}, "shares_of_the_lowest_empty_state_percent": {"Pa 5f": 84, "Pa 6d": 10, "Se 4p": 2, "Br 4p": 2, "the rest": 3}}, "structure": {"cell": {"a": 6.609, "b": 4.272, "c": 9.726, "beta": 90.54}, "sites": [["Pa", "2e", 0.1012, 0.25, 0.1796], ["Se", "2e", 0.7606, 0.25, 0.9902], ["Br", "2e", 0.0842, 0.25, 0.6633], ["Br", "2e", 0.4361, 0.25, 0.338]], "relaxed_in": "r²SCAN+rVV10", "starting_structure": "a calculated one from the Alexandria database"}, "ground_state": {"method": "r²SCAN+rVV10", "program": "our DFT code", "energy_above_hull_meV_per_atom": 75, "magnetic_order": "antiferromagnetic"}, "notes_on_the_results": {"notes": ["Part of Pa 6d lies far down, among the s bands, which pull its lower mark down to −14.2 eV, and can pull its centre too, which comes out at −4.93 eV, so neither is given as a value.", "The remaining notes are on the crystal's structure and ground state.", "The crystal's relaxation moved far from the starting structure.", "The ground state's moments on protactinium are the spins alone, without the orbital moments that spin–orbit coupling brings. The real moments on protactinium, and their order, may be quite different, or they may vanish."]}, "run_times": {"this_property": ["Our DFT code, r²SCAN+rVV10 single point with density of states (16 atoms, 60 k-points, 378-point k-mesh for the density of states, spin-polarised): 3.1 min on 16 vCPUs (Intel Xeon)."]}}